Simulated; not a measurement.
{"formula": "Ti3AlO", "space_group": "Pm-3m", "property": "magnetic ground state among collinear orders", "method": {"name": "r²SCAN", "program": "dft", "known_error": "On metals with no moment on V to Ni or in an f shell in our tests, it told rightly whether a magnet has a net moment or is an antiferromagnet in 4 of 7, gave moments to 7 of 18 that have no magnetic order, and made weak magnets' moments several times too large. Its competing phases and elements may have used any of our builds. Put on one zero, their energies agreed within 0.13 meV per atom in nine of ten, but about one magnetic run in fifty ended in another state."}, "notes": ["The moments are spins alone, and a site's is that within a sphere whose radius is about 0.4 of its atom's shortest bond.", "The polarisation is averaged over about 0.1 eV."], "caution": "Some of these results are doubtful; see the notes after them.", "structure": {"cell": {"a": 4.107}, "sites": [["Ti", "3c", 0, 0.5, 0.5], ["Al", "1a", 0, 0, 0], ["O", "1b", 0.5, 0.5, 0.5]], "relaxed_in": "r²SCAN", "starting_structure": "a calculated one from the Open Quantum Materials Database"}, "values": {"magnetic_order": "ferromagnetic", "kind_of_order_is_decided_in_this_method": false, "net_moment_μB_per_formula_unit": 1.41, "magnetisation_T": 0.24, "site_moments_μB": {"Ti": 0.28}, "spin_polarisation_at_fermi_level_percent": 31, "list_of_orders": [{"order": "parallel spins", "energy_meV_per_magnetic_atom": 0}, {"order": "spins opposed in half of the Ti–Ti pairs at 2.90 Å and all of the bridged Ti–Ti pairs at 4.11 Å (0.2 μB on Ti)", "energy_meV_per_magnetic_atom": 2.5}, {"order": "spins opposed in all of the bridged Ti–Ti pairs at 4.11 Å (0.3 μB on only 1/3 of the Ti)", "energy_meV_per_magnetic_atom": 4.3}]}, "ground_state": {"method": "r²SCAN", "program": "dft", "energy_above_hull_meV_per_atom": 85}, "notes_on_the_results": {"notes": ["By their coarse meshes of k-points, the list's energies can be several meV off.", "Another structure of this formula, one from OQMD in space group Cmcm, lies 83 meV per atom below the crystal.", "The magnetic order is undecided, since the lowest states are too close to rank with confidence. One of them has opposed spins and no net moment, and the values are for another. The pairs that O bridges at over 140° are Ti–O–Ti at 4.11 Å (180°). DFT often gives a metal weak moments that the real one lacks, so this one's may not be real.", "This is the lowest state found from six collinear starts. The list's distances and energies, per Ti, are from rougher runs with fewer k-points, on the structure relaxed from parallel spins. With the two compared states relaxed and with the full k-points, the best other state lies 2.2 meV per Ti higher. The list leaves out the state without moments, which lies at +5.9."]}}